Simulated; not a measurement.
{"formula": "Sr2CoPtO6", "space_group": "P2_1/c", "property": "Bader charges", "method": {"name": "r²SCAN+U (U = 2.3 eV on Co), with Bader's analysis of the density", "program": "our DFT code", "known_error": "In our tests on over 100 crystals, our DFT code's and VASP's mean charges of an element differed by 0.01 e in the median, and by about 0.3 e at most, in perchlorates, where our DFT code's match a calculation with all the electrons."}, "notes": ["A Bader charge is not an oxidation state: in a salt it's usually smaller, and in an alloy it also counts how the atoms share the space.", "Our own script averages the atoms' charges, and gives any maximum of the density on a bond between two like atoms of a non-metal or metalloid to those atoms.", "Electrons between the atoms, as in an electride, count as an atom's unless the density has a maximum there.", "The values leave out spin–orbit coupling.", "The remaining notes are on the crystal's structure and ground state.", "The magnetic orders were compared without spin–orbit coupling, which is strong on Pt, and can change which is lowest.", "r²SCAN+U can choose the wrong magnetic order, or give one to a crystal that really has none."], "caution": "The crystal's structure or ground state is in some doubt; see the notes after the results.", "values": {"mean_charges_e": {"Sr": 1.63, "Co": 1.74, "Pt": 1.79, "O": -1.13}, "mean_basin_volumes_Å3": {"Sr": 15.4, "Co": 7.5, "Pt": 11.4, "O": 12.0}}, "structure": {"cell": {"a": 5.638, "b": 5.606, "c": 9.494, "beta": 126.03}, "sites": [["Sr", "4e", 0.2512, 0.021, 0.7499], ["Co", "2a", 0, 0, 0], ["Pt", "2d", 0.5, 0, 0.5], ["O", "4e", 0.1939, 0.0057, 0.2451], ["O", "4e", 0.2538, 0.7192, 0.027], ["O", "4e", 0.3098, 0.2253, 0.0277]], "relaxed_in": "r²SCAN+U (U = 2.3 eV on Co)", "starting_structure": "a calculated one from the Alexandria database"}, "ground_state": {"method": "r²SCAN+U", "program": "our DFT code", "energy_above_hull_meV_per_atom": 26, "magnetic_order": "ferromagnetic", "kind_of_order_is_decided_in_this_method": false}, "notes_on_the_results": {"notes": ["The remaining notes are on the crystal's structure and ground state.", "The crystal comes out as a metal with its U, which suits insulators: a U favours moments, and an order of charges or orbitals that would open a gap can be missed."]}, "run_times": {"this_property": ["Our DFT code, r²SCAN+U single point with Bader charges (20 atoms, 448 k-points, spin-polarised): 1.9 min on 16 vCPUs (AMD EPYC)."]}}